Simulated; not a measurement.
{"formula": "C8H8AgF3N4O3S", "space_group": "P-1", "property": "relaxed structure and formation energy", "method": {"name": "r²SCAN+rVV10", "program": "dft", "known_error": "On molecular and organic crystals with hydrogen in our tests, none with a Hubbard U, it put 14 formation energies 0.1 eV per atom below their measured enthalpies, and made volumes 5% too small, on average. Its competing phases and elements may have used any of our builds. Put on one zero, their energies agreed within 0.13 meV per atom in nine of ten, but about one magnetic run in fifty ended in another state."}, "notes": ["The hull is built from a list of measured and predicted phases of these elements, in the same method. Most of those were relaxed by a learned potential and then loosely by DFT, which in a few left the potential's cell as it was.", "In our tests the cohesive energies of 22 transition metals missed by 0.4 eV per atom on average, and a compound carries its elements' errors in proportion.", "The formation energy leaves out zero-point energy, which matters with so much hydrogen.", "An organic compound can lie far above the hull and still keep, since its bonds change only over high barriers.", "The groups are judged by their atoms' distances, and leave out bonds to metals.", "A label such as C1 counts that element's sites, in the structure's order.", "The formation energy is relative to fcc Ag, graphite, O₂ molecules, N₂ molecules, H₂ molecules, orthorhombic S₈ and F₂ molecules.", "Our list of phases has no other structure of this formula, so none was compared.", "r²SCAN+rVV10 puts Cu's and Ag's filled d levels too high, so such a compound's gap is typically 0.6 to 1.1 eV too narrow, and can close."], "structure": {"cell": {"a": 8.232, "b": 8.414, "c": 9.093, "alpha": 95.04, "beta": 94.44, "gamma": 113.76}, "sites": [["Ag", "2i", 0.1924, 0.1024, 0.0358], ["C", "2i", 0.0119, 0.8984, 0.2764], ["C", "2i", 0.0871, 0.7393, 0.6348], ["C", "2i", 0.1181, 0.8503, 0.5139], ["C", "2i", 0.2406, 0.318, 0.7574], ["C", "2i", 0.233, 0.5797, 0.1479], ["C", "2i", 0.2708, 0.997, 0.5058], ["C", "2i", 0.2913, 0.0887, 0.3814], ["C", "2i", 0.4572, 0.248, 0.377], ["O", "2i", 0.2426, 0.8193, 0.9837], ["O", "2i", 0.4719, 0.9009, 0.1982], ["O", "2i", 0.4795, 0.7123, 0.9795], ["N", "2i", 0.0113, 0.1938, 0.6036], ["N", "2i", 0.1353, 0.1791, 0.8213], ["N", "2i", 0.1623, 0.0378, 0.266], ["N", "2i", 0.1728, 0.334, 0.6256], ["H", "2i", 0.0472, 0.2954, 0.3342], ["H", "2i", 0.0969, 0.6165, 0.5971], ["H", "2i", 0.1862, 0.8055, 0.7314], ["H", "2i", 0.3695, 0.4111, 0.8112], ["H", "2i", 0.3767, 0.0418, 0.5978], ["H", "2i", 0.4299, 0.3636, 0.4029], ["H", "2i", 0.4367, 0.7445, 0.5396], ["H", "2i", 0.5013, 0.2508, 0.2668], ["S", "2i", 0.3731, 0.7768, 0.0684], ["F", "2i", 0.1199, 0.6129, 0.2311], ["F", "2i", 0.1375, 0.4476, 0.0422], ["F", "2i", 0.3344, 0.5263, 0.2369]], "relaxed_in": "r²SCAN+rVV10", "before_relaxation": {"source": "a measured one from the Crystallography Open Database", "space_group": "P-1", "cell": {"a": 8.369, "b": 8.655, "c": 9.074, "alpha": 93.98, "beta": 94.54, "gamma": 112.43}, "sites": [["Ag", "2i", 0.1948, 0.1002, 0.0348], ["C", "2i", 0.0127, 0.8939, 0.2756], ["C", "2i", 0.0847, 0.7374, 0.6386], ["C", "2i", 0.116, 0.8473, 0.5161], ["C", "2i", 0.2299, 0.3133, 0.7566], ["C", "2i", 0.2446, 0.587, 0.1475], ["C", "2i", 0.2608, 0.9896, 0.5085], ["C", "2i", 0.2805, 0.0787, 0.3816], ["C", "2i", 0.4406, 0.2319, 0.3754], ["O", "2i", 0.2494, 0.8243, 0.9905], ["O", "2i", 0.4674, 0.8906, 0.2033], ["O", "2i", 0.4842, 0.7228, 0.9829], ["N", "2i", 0.0081, 0.1957, 0.6037], ["N", "2i", 0.1289, 0.179, 0.8228], ["N", "2i", 0.1576, 0.0305, 0.265], ["N", "2i", 0.1648, 0.3309, 0.6244], ["H", "2i", 0.0326, 0.2871, 0.3336], ["H", "2i", 0.0955, 0.632, 0.6052], ["H", "2i", 0.1707, 0.7947, 0.7248], ["H", "2i", 0.3405, 0.3898, 0.8028], ["H", "2i", 0.3498, 0.0292, 0.59], ["H", "2i", 0.4133, 0.3321, 0.3891], ["H", "2i", 0.4698, 0.7623, 0.5455], ["H", "2i", 0.4835, 0.2267, 0.2785], ["S", "2i", 0.3768, 0.7788, 0.0725], ["F", "2i", 0.132, 0.6137, 0.2318], ["F", "2i", 0.1551, 0.4647, 0.0429], ["F", "2i", 0.3442, 0.5323, 0.2338]]}}, "values": {"formation_energy_eV_per_atom": -0.477, "energy_above_hull_meV_per_atom": 277, "cohesive_energy_eV_per_atom": 4.66, "band_gap_eV": 2.5, "gap_is_direct": false, "least_direct_gap_eV": 2.57, "density_g_per_cm3": 2.36, "volume_Å3_per_atom": 10.17, "magnetic_order": "none", "covalent_groups_of_non_metals_per_formula_unit": {"C7H8N4": 1, "CF3O3S": 1}, "dimensions_of_bonding": 1, "is_polar": false, "nearest_neighbours_Å": {"C–H": 1.08, "C–N": 1.32, "C–F": 1.33, "O–S": 1.45, "Ag–N": 2.18}, "neighbours": {"Ag": "2 N at 2.18 and 2.22 Å (159° apart), 2 O at 2.54 and 2.59 Å and 1 Ag at 2.92 Å [AgN₂O₂, with angles of 86 to 159°]", "C1": "3 N (1 at 1.33, 1 at 1.34 and 1 at 1.37 Å)", "C2 and C8": "3 H at 1.09 to 1.10 Å and 1 C at 1.48 Å", "C3 and C7": "1 N at 1.34 to 1.36 Å and 2 C at 1.37 to 1.48 Å", "C4": "1 H at 1.08 Å and 2 N at 1.32 and 1.35 Å (N–C–N 115°)", "C5": "3 F (1 at 1.33, 1 at 1.34 and 1 at 1.35 Å) and 1 S at 1.84 Å", "C6": "1 H at 1.08 Å and 2 C at 1.37 and 1.41 Å (C–C–C 122°)", "O1 and O3": "1 S at 1.45 to 1.46 Å and 1 Ag at 2.54 to 2.59 Å (S–O–Ag 122 to 126°)", "O2": "1 S at 1.45 Å", "N1": "2 C at 1.36 and 1.37 Å and 1 N at 1.36 Å", "N2 and N3": "2 C at 1.33 to 1.35 Å (104 to 117° apart) and 1 Ag at 2.18 to 2.22 Å", "N4": "1 C at 1.32 Å and 1 N at 1.36 Å (C–N–N 102°)", "H1, H2, H3, H4, H5, H6, H7 and H8": "1 C at 1.08 to 1.10 Å", "S": "3 O (2 at 1.45 and 1 at 1.46 Å) and 1 C at 1.84 Å", "F1, F2 and F3": "1 C at 1.33 to 1.35 Å"}, "lowest_mixture_of_other_formulas": [{"formula": "NH4HF2", "space_group": "Pmna", "share_of_atoms": 0.429, "formation_energy_eV_per_atom": -1.183, "structure_is_from": "the Materials Project"}, {"formula": "C", "share_of_atoms": 0.223}, {"formula": "CO2", "space_group": "Pa-3", "share_of_atoms": 0.134, "formation_energy_eV_per_atom": -1.384, "structure_is_from": "the Materials Project"}, {"formula": "N2", "space_group": "P4_2/mnm", "share_of_atoms": 0.071, "formation_energy_eV_per_atom": -0.047, "structure_is_from": "the Materials Project"}, {"formula": "C3H3O3N3", "space_group": "C2/c", "share_of_atoms": 0.071, "formation_energy_eV_per_atom": -0.711, "structure_is_from": "the Materials Project"}, {"formula": "AgS2", "space_group": "Pa-3", "share_of_atoms": 0.036, "formation_energy_eV_per_atom": -0.093, "structure_is_by_analogy": true}, {"formula": "Ag2S", "space_group": "P2_1/c", "share_of_atoms": 0.036, "formation_energy_eV_per_atom": -0.107, "structure_is_from": "the Materials Project"}], "energy_above_that_mixture_meV_per_atom": 277}, "measured": ["Measured at 133 K: a = 8.369 Å, b = 8.655 Å, c = 9.074 Å, α = 93.98°, β = 94.54° and γ = 112.43° (Caballero et al., Dalton transactions, 2011; COD 7017151). The relaxed volume is 5.4% smaller. In the measured cell, the relaxed fractional coordinates put every atom but H within 0.17 Å of its measured place, and every H within 0.27 Å. A measured place of H is often rough, above all where it was found with X-rays, which hardly see H and put it too near the atom that it is bonded to."], "notes_on_the_results": {"notes": ["DFT reaches this structure both by itself and after a learned potential has taken the relaxation's first steps. No distortion of lower symmetry was looked for, except any that an order of spins or orbitals brings, so the crystal may be unstable against one.", "Its volume ends 5% smaller than in the measured structure from which it began. The calculation leaves out thermal and zero-point expansion.", "Through its 2 O and 2 N, Ag shares corners with 2 S. Through its 3 O, S shares corners with 2 Ag. That count leaves out C and F.", "The strongest bonds, judged by their lengths, form chains, and the shortest contact between those is O–H at 2.06 Å. Between atoms other than H it is F–F at 2.82 Å.", "No moments survive from a start with parallel spins.", "The band gap is indirect, from the zone-boundary point k = (0, 0.5, −0.5) to the zone-boundary point k = (0.5, −0.5, 0.5). The least direct gap lies at a point near k = (0.28, 0.34, −0.54). Here k is in the reciprocal axes of the conventional cell."]}, "run_times": {"relaxation_and_ground_state": ["The learned potential PET-MAD, first guess at the structure, which DFT may not use (56 atoms): 28 s on 4 vCPUs (Intel Xeon).", "r²SCAN+rVV10 single point, 2 runs (56 atoms, spin-polarised): 17 s (18 k-points) and 26 s (3×3×3 k-mesh) on 16 vCPUs (AMD EPYC).", "r²SCAN+rVV10 relaxation, 5 runs (56 atoms): from 18 s (3×3×3 k-mesh, 2 steps) to 1.8 min (3×3×3 k-mesh, 22 steps) on 16 vCPUs (AMD EPYC), summing to 3.7 min.", "r²SCAN+rVV10 single point with band energies, 3 runs (56 atoms, 3×3×3 k-mesh): from 13 s (bands at 15 k-points) to 35 s (bands at 106 k-points) on 16 vCPUs (AMD EPYC), summing to 72 s.", "Together these used 91 vCPU-minutes."]}}